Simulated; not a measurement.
{"formula": "AgAu5Sn", "space_group": "C2/c", "property": "Mössbauer parameters", "of": {"nucleus": "197Au"}, "method": {"name": "r²SCAN", "program": "dft", "known_error": "Those of linear gold(I) were 11 to 38% too small, and those of square-planar gold(III) up to 1.9 mm/s off, most of all where the measured one is near zero."}, "notes": ["Spin–orbit coupling is left out, which can move the gradients at and beside Au and Sn. In our tests it moved some heavy elements' by next to nothing, and Bi's in Bi₂Se₃ by over half."], "caution": "The crystal's structure or ground state is in some doubt; see the notes after the results.", "structure": {"cell": {"a": 6.423, "b": 8.017, "c": 10.586, "beta": 103.96}, "sites": [["Ag", "4e", 0, 0.179, 0.25], ["Au", "4e", 0, 0.8048, 0.25], ["Au", "8f", 0.1154, 0.5053, 0.6534], ["Au", "8f", 0.1826, 0.1022, 0.5444], ["Sn", "4c", 0.25, 0.25, 0]], "relaxed_in": "r²SCAN", "starting_structure": "a calculated one from the Alexandria database"}, "values": {"sites": {"Au1": {"isomer_shift_mm_per_s": null, "quadrupole_splitting_mm_per_s": 0.7, "Vzz_1e21_V_per_m2": 6.06, "asymmetry": 0.74, "Vzz_axis": "at 16° to its shortest bond (to Sn)"}, "Au2": {"isomer_shift_mm_per_s": null, "quadrupole_splitting_mm_per_s": -0.93, "Vzz_1e21_V_per_m2": -8.72, "asymmetry": 0.24, "Vzz_axis": "at 18° to its shortest bond (to Au)"}, "Au3": {"isomer_shift_mm_per_s": null, "quadrupole_splitting_mm_per_s": 0.78, "Vzz_1e21_V_per_m2": 7.08, "asymmetry": 0.47, "Vzz_axis": "at 45° to its shortest bond (to Au)"}}}, "ground_state": {"method": "r²SCAN", "program": "dft", "energy_above_hull_meV_per_atom": 67, "magnetic_order": "none"}, "notes_on_the_results": {"notes": ["The parameters are for atoms at rest. Velocities are for the γ ray of 77.3 keV. The splitting has the sign of eQVzz, for the ground level's tabulated quadrupole moment Q of +547 mb (Stone, IAEA, INDC(NDS)-0833, 2021). A site's number counts its element's sites in the structure's order.", "At Au1 the isomer shift comes out as +1.20 mm/s.", "At Au2 the isomer shift comes out as +0.53 mm/s.", "At Au3 the isomer shift comes out as +0.69 mm/s.", "By Löwdin's projections in the DFT code, Au1's d orbitals hold 9.71 electrons, and dxy + dx²−y² − (dxz + dyz)/2 − dz² is +0.06, with z along the axis of Vzz; Au2's d orbitals hold 9.75 electrons, and dxy + dx²−y² − (dxz + dyz)/2 − dz² is +0.02, with z along the axis of Vzz; Au3's d orbitals hold 9.74 electrons, and dxy + dx²−y² − (dxz + dyz)/2 − dz² is +0.01, with z along the axis of Vzz. These counts move charge from anions to cations, so they compare only between sites with like neighbours, and to about 0.03 electron. A positive imbalance makes Vzz more positive, but uneven p orbitals, which aren't counted, often outweigh it.", "The isomer shift is against a source in Pt, from the density at the nucleus by a straight line that is fitted to the measured shifts of 12 sites. It misses those by nearly a fifth of their range, so the shift isn't given as a value.", "The remaining notes are on the crystal's structure and ground state.", "The crystal's relaxation moved far from the starting structure."]}, "run_times": {"this_property": ["r²SCAN single point with electric field gradients (14 atoms, 720 k-points): 52 s on 16 vCPUs (Intel Xeon).", "r²SCAN single point with electric field gradients on a coarser k-mesh as a check (14 atoms, 336 k-points): 63 s on 4 vCPUs (Intel Xeon).", "r²SCAN single point (14 atoms, 336 k-points): 63 s on 16 vCPUs (Intel Xeon).", "Together these used 35 vCPU-minutes."]}}